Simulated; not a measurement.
{"material": "HfGe on InP(001)", "family": "metallic compounds on III–V and II–VI semiconductors", "design": {"semiconductor": "InP", "face": "(001)", "contact": "HfGe"}, "name": "HfGe on InP(001)", "semiconductor": "InP", "semiconductor_face": "(001)", "contact": "HfGe", "contact_structure": "FeB type", "contact_space_group": "Pnma", "spin": "none, so any magnetic order is left out", "terminating_element": null, "segregated_element": null, "method": "Periodic cells of alternating semiconductor and contact, each with two interfaces and its own orientation of the contact, which takes the strain. The learned potential PET-MAD chose each cell's endings and arrangement. Our DFT code then relaxed all but the semiconductor's middle in r²SCAN (PAW, 480 eV). A barrier joins r²SCAN's Fermi level to the bulk's HSE06 band edges through the electrostatic potential in that middle, with spin–orbit coupling in the valence edge. It and the interface energy are means of the cell's two interfaces. The interface energy is against the bulk semiconductor and the strained contact, whose strain energy is the learned potential's, at the chemical potentials given, which are in the middle of any range that is left free, and against the pure element for any added atoms. That with no reservoir has each cell at the potentials that favour it least, of those that the two crystals allow. A relaxation has settled once its forces are under 0.12 eV/Å and the next step promises under 0.03 eV, or once they are under 0.35 eV/Å and two steps have gained under 0.03 eV.", "check_against_measurements": {"summary": "This method failed its comparison with measurements on such contacts. Against 47 published barriers of cleanly laid contacts on III–V crystals, nearly all pure metals and two on an antimony-covered face, it was 0.30 eV off (root mean square), and 0.19 eV too low on average. The difference between two contacts on one crystal was 0.22 eV off, which is worse than the 0.17 eV of predicting none, though the difference between two semiconductors under one metal did beat that. These compounds, the ordered alloys and interface energies are unchecked. So these values are this method's, and aren't known to be a real contact's.", "properties": {}}, "notes": ["every interface is clean and at 0 K; the search lets the outer 3 to 4 Å of each crystal mix, which for a reactive metal can take up most or all of the contact, as that may be only 11 Å thick", "the search is short and can miss the lowest arrangement, and the barriers have no image lowering or band bending", "the k-mesh is shifted to leave out the zone's centre, so states at a band's very edge aren't sampled; a negative barrier means that the Fermi level lies in the band, and its size is rough", "VASP supplied the band edges' small steps from the k-mesh to the true extrema, and the spin–orbit shift"], "caution": "Some of these results are doubtful; see the notes after them.", "electron_barrier_eV": 0.26, "hole_barrier_eV": 1.07, "hse06_band_gap_eV": 1.34, "interface_energy_J_per_m2": 0.25, "interface_energy_with_no_reservoir_J_per_m2": 1.03, "values_are": "means over the cells", "cells_without_a_result": 0, "barrier_standard_error_eV": 0.13, "barrier_standard_error_is": "from these cells' scatter", "chemical_potentials_against_the_elements_eV": {"In": -0.38, "P": -0.38, "Hf": -0.69, "Ge": -0.69}, "cells": [{"contact_face": "(011)", "contact_strains_percent": [-0.2, -5.2], "area_angstrom2": 87.1, "formula": "Ge32Hf41In40P47", "electron_barrier_eV": 0.28, "hole_barrier_eV": 1.06, "interface_energy_J_per_m2": 0.13, "rough_electron_barriers_at_the_semiconductors_upper_and_lower_faces_from_the_field_in_its_middle_eV": [0.48, 0.08], "k_mesh": [4, 4, 1], "largest_force_eV_per_angstrom": 0.074, "relaxation_settled": true, "thickest_mixed_layer_angstrom": 0.6, "contact_atoms": 73, "contact_atoms_over_3.6_angstrom_from_the_semiconductors": 51, "structure_from_the_learned_potential": {"lattice_angstrom": [[4.174, 8.349, 0.0], [-8.349, 4.174, 0.0], [2.691, 1.129, 40.355]], "species": ["Hf", "Hf", "Hf", "Hf", "Ge", "Ge", "Ge", "Ge", "Ge", "Ge", "Ge", "Ge", "Hf", "Hf", "Hf", "Hf", "Hf", "Hf", "Hf", "Hf", "P", "P", "P", "P", "P", "Hf", "In", "In", "In", "In", "In", "P", "P", "P", "P", "P", "In", "In", "In", "In", "In", "P", "P", "P", "P", "P", "In", "In", "In", "In", "In", "P", "P", "P", "P", "P", "In", "In", "In", "In", "In", "P", "P", "P", "P", "P", "In", "In", "In", "In", "In", "P", "P", "P", "P", "P", "In", "In", "In", "In", "In", "P", "P", "P", "P", "P", "In", "In", "In", "In", "In", "P", "P", "P", "P", "P", "In", "In", "In", "In", "In", "P", "P", "P", "P", "P", "P", "P", "Hf", "Hf", "Hf", "Hf", "Hf", "Hf", "Hf", "Hf", "Ge", "Ge", "Ge", "Ge", "Ge", "Ge", "Ge", "Ge", "Hf", "Hf", "Hf", "Hf", "Hf", "Hf", "Hf", "Hf", "Ge", "Ge", "Ge", "Ge", "Ge", "Ge", "Ge", "Ge", "Hf", "Hf", "Hf", "Hf", "Hf", "Hf", "Hf", "Hf", "Ge", "Ge", "Ge", "Ge", "Ge", "Ge", "Ge", "Ge", "Hf", "Hf", "Hf", "Hf"], "cartesian_positions_angstrom": [[-6.103, 8.212, -16.39], [-2.576, 8.366, -16.38], [0.213, 10.282, -16.341], [-0.54, 2.054, -16.313], [-4.509, 10.258, -15.492], [-0.148, 7.539, -15.498], [-2.475, 4.078, -15.511], [-6.391, 5.453, -15.464], [-4.276, 6.815, -14.966], [-2.021, 10.615, -14.755], [0.064, 4.25, -14.727], [1.953, 8.877, -14.65], [1.65, 6.189, -13.876], [-3.928, 12.421, -13.86], [-1.848, 6.176, -13.818], [-4.533, 4.244, -13.77], [-1.712, 2.733, -13.335], [-0.54, 9.057, -13.299], [-3.739, 8.855, -13.266], [-6.558, 6.943, -13.255], [-4.125, 6.384, -12.12], [-4.688, 10.777, -11.941], [-0.143, 6.896, -11.913], [0.023, 1.618, -11.8], [-3.78, 2.58, -11.787], [2.011, 8.406, -11.59], [1.692, 4.945, -11.164], [-2.13, 10.138, -10.802], [-2.204, 6.361, -10.334], [-6.068, 6.002, -10.226], [-2.019, 2.418, -9.855], [-6.247, 3.824, -9.028], [2.052, 8.364, -8.975], [-2.105, 8.418, -8.869], [-6.258, 8.196, -8.833], [-2.036, 4.492, -8.622], [-0.007, 8.367, -7.432], [-4.277, 4.138, -7.368], [-4.151, 8.372, -7.376], [0.015, -0.047, -7.514], [0.098, 4.188, -7.251], [-4.171, 2.066, -5.908], [-4.2, 6.256, -5.931], [-4.185, 10.459, -5.93], [0.009, 2.017, -5.941], [0.024, 6.316, -5.896], [2.087, 6.262, -4.428], [-2.087, 2.087, -4.428], [-2.087, 6.262, -4.428], [-2.087, 10.436, -4.428], [-6.262, 6.262, -4.428], [2.087, 8.349, -2.952], [-2.087, 4.174, -2.952], [-2.087, 8.349, -2.952], [-6.262, 4.174, -2.952], [2.087, 4.174, -2.952], [-4.174, 8.349, -1.476], [0.0, 0.0, -1.476], [0.0, 4.174, -1.476], [0.0, 8.349, -1.476], [-4.174, 4.174, -1.476], [-4.174, 10.436, 0.0], [0.0, 2.087, 0.0], [0.0, 6.262, 0.0], [-4.174, 2.087, 0.0], [-4.174, 6.262, 0.0], [-2.087, 6.262, 1.476], [-2.087, 10.436, 1.476], [-6.262, 6.262, 1.476], [2.087, 6.262, 1.476], [-2.087, 2.087, 1.476], [-2.087, 8.349, 2.952], [-6.262, 4.174, 2.952], [2.087, 4.174, 2.952], [2.087, 8.349, 2.952], [-2.087, 4.174, 2.952], [0.0, 4.174, 4.428], [0.0, 8.349, 4.428], [-4.174, 4.174, 4.428], [-4.174, 8.349, 4.428], [0.0, 0.0, 4.428], [-0.018, 6.268, 5.931], [-4.194, 2.085, 5.918], [-4.175, 6.259, 5.916], [-4.202, 10.444, 5.889], [0.076, 2.075, 5.887], [-6.226, 6.239, 7.438], [2.082, 6.256, 7.393], [-2.027, 2.069, 7.287], [-2.114, 6.273, 7.422], [-2.149, 10.471, 7.38], [-2.091, 4.109, 8.786], [2.13, 8.377, 8.827], [2.049, 4.175, 8.877], [-2.161, 8.4, 8.872], [-6.205, 4.162, 8.974], [0.009, 8.776, 10.251], [-4.09, 3.331, 10.267], [-0.066, 4.3, 10.343], [-0.005, 0.068, 10.366], [-4.242, 8.362, 10.379], [-0.308, 6.573, 11.589], [-4.888, 10.452, 11.962], [0.234, 2.406, 12.155], [-2.712, 4.196, 12.286], [-4.414, 7.076, 12.597], [1.659, 9.077, 12.889], [-1.972, 10.842, 12.912], [-8.24, 4.247, 13.414], [1.454, 6.552, 13.424], [-1.997, 6.331, 13.454], [-4.754, 4.513, 13.658], [-3.852, 9.2, 14.061], [-6.609, 7.136, 14.117], [-1.717, 2.845, 14.121], [-0.44, 9.326, 14.357], [-0.226, 4.913, 14.992], [-2.4, 11.262, 15.221], [2.054, 8.535, 15.219], [-4.206, 6.513, 15.321], [2.312, 5.131, 15.705], [-2.121, 7.846, 15.771], [-3.885, 3.087, 15.802], [0.046, 1.568, 15.788], [0.343, 7.055, 16.688], [-2.374, 5.124, 16.741], [-4.56, 11.374, 16.746], [-5.889, 5.008, 16.763], [-1.611, 9.922, 17.466], [0.485, 3.676, 17.436], [-4.429, 7.994, 17.529], [-2.331, 1.675, 17.484], [0.123, 0.951, 18.413], [-1.966, 7.216, 18.42], [-4.251, 3.632, 18.41], [1.989, 5.737, 18.41], [0.161, 8.561, 19.01], [-6.094, 6.517, 19.038], [-3.796, 10.118, 19.055], [-1.702, 3.812, 19.034], [-3.63, 5.766, 19.987], [2.621, 7.867, 19.983], [-6.439, 3.813, 20.002], [-0.195, 5.868, 19.997], [-3.54, 2.306, 20.702], [-5.624, 8.61, 20.713], [-2.184, 8.7, 20.712], [-0.083, 2.427, 20.714], [-5.979, 5.912, 21.686], [0.282, 7.981, 21.665], [-2.005, 4.335, 21.655], [-4.084, 10.676, 21.666], [-1.74, 1.001, 22.29], [-3.866, 7.27, 22.275], [-1.556, 10.821, 22.287], [0.54, 4.536, 22.295], [-1.413, 6.496, 23.123], [-7.63, 4.459, 23.26], [-4.204, 4.538, 23.197], [2.052, 6.612, 23.198]]}, "structure_relaxed_in_r2scan": {"lattice_angstrom": [[4.174, 8.349, 0.0], [-8.349, 4.174, 0.0], [2.676, 1.105, 40.393]], "species": ["Hf", "Hf", "Hf", "Hf", "Ge", "Ge", "Ge", "Ge", "Ge", "Ge", "Ge", "Ge", "Hf", "Hf", "Hf", "Hf", "Hf", "Hf", "Hf", "Hf", "P", "P", "P", "P", "P", "Hf", "In", "In", "In", "In", "In", "P", "P", "P", "P", "P", "In", "In", "In", "In", "In", "P", "P", "P", "P", "P", "In", "In", "In", "In", "In", "P", "P", "P", "P", "P", "In", "In", "In", "In", "In", "P", "P", "P", "P", "P", "In", "In", "In", "In", "In", "P", "P", "P", "P", "P", "In", "In", "In", "In", "In", "P", "P", "P", "P", "P", "In", "In", "In", "In", "In", "P", "P", "P", "P", "P", "In", "In", "In", "In", "In", "P", "P", "P", "P", "P", "P", "P", "Hf", "Hf", "Hf", "Hf", "Hf", "Hf", "Hf", "Hf", "Ge", "Ge", "Ge", "Ge", "Ge", "Ge", "Ge", "Ge", "Hf", "Hf", "Hf", "Hf", "Hf", "Hf", "Hf", "Hf", "Ge", "Ge", "Ge", "Ge", "Ge", "Ge", "Ge", "Ge", "Hf", "Hf", "Hf", "Hf", "Hf", "Hf", "Hf", "Hf", "Ge", "Ge", "Ge", "Ge", "Ge", "Ge", "Ge", "Ge", "Hf", "Hf", "Hf", "Hf"], "cartesian_positions_angstrom": [[-6.091, 8.237, -16.395], [-2.579, 8.364, -16.384], [0.217, 10.311, -16.372], [-0.525, 2.064, -16.355], [-4.527, 10.261, -15.473], [-0.167, 7.55, -15.5], [-2.489, 4.064, -15.51], [-6.406, 5.459, -15.484], [-4.272, 6.82, -14.972], [-2.035, 10.635, -14.784], [0.071, 4.234, -14.742], [1.928, 8.888, -14.725], [1.608, 6.207, -13.892], [-3.965, 12.439, -13.888], [-1.857, 6.165, -13.868], [-4.555, 4.242, -13.779], [-1.677, 2.705, -13.349], [-0.547, 9.069, -13.309], [-3.746, 8.871, -13.253], [-6.537, 6.94, -13.254], [-4.086, 6.397, -12.142], [-4.714, 10.808, -11.955], [-0.183, 6.884, -11.931], [-0.001, 1.606, -11.78], [-3.73, 2.557, -11.795], [1.957, 8.391, -11.576], [1.71, 4.944, -11.182], [-2.12, 10.086, -10.798], [-2.21, 6.353, -10.312], [-6.089, 6.043, -10.239], [-1.95, 2.399, -9.859], [-6.231, 3.84, -9.046], [2.045, 8.357, -8.958], [-2.108, 8.401, -8.822], [-6.263, 8.216, -8.832], [-2.027, 4.469, -8.611], [0.003, 8.358, -7.418], [-4.279, 4.138, -7.373], [-4.163, 8.383, -7.358], [0.024, -0.041, -7.53], [0.106, 4.187, -7.234], [-4.172, 2.068, -5.899], [-4.2, 6.256, -5.92], [-4.183, 10.476, -5.916], [0.008, 2.012, -5.932], [0.022, 6.314, -5.874], [2.087, 6.262, -4.428], [-2.087, 2.087, -4.428], [-2.087, 6.262, -4.428], [-2.087, 10.436, -4.428], [-6.262, 6.262, -4.428], [2.087, 8.349, -2.952], [-2.087, 4.174, -2.952], [-2.087, 8.349, -2.952], [-6.262, 4.174, -2.952], [2.087, 4.174, -2.952], [-4.174, 8.349, -1.476], [0.0, 0.0, -1.476], [0.0, 4.174, -1.476], [0.0, 8.349, -1.476], [-4.174, 4.174, -1.476], [-4.174, 10.436, 0.0], [0.0, 2.087, 0.0], [0.0, 6.262, 0.0], [-4.174, 2.087, 0.0], [-4.174, 6.262, 0.0], [-2.087, 6.262, 1.476], [-2.087, 10.436, 1.476], [-6.262, 6.262, 1.476], [2.087, 6.262, 1.476], [-2.087, 2.087, 1.476], [-2.087, 8.349, 2.952], [-6.262, 4.174, 2.952], [2.087, 4.174, 2.952], [2.087, 8.349, 2.952], [-2.087, 4.174, 2.952], [0.0, 4.174, 4.428], [0.0, 8.349, 4.428], [-4.174, 4.174, 4.428], [-4.174, 8.349, 4.428], [0.0, 0.0, 4.428], [-0.016, 6.273, 5.917], [-4.198, 2.089, 5.92], [-4.191, 6.264, 5.902], [-4.199, 10.444, 5.878], [0.074, 2.079, 5.877], [-6.234, 6.25, 7.444], [2.088, 6.276, 7.388], [-2.023, 2.084, 7.291], [-2.122, 6.294, 7.398], [-2.159, 10.475, 7.395], [-2.101, 4.15, 8.767], [2.139, 8.389, 8.82], [2.029, 4.2, 8.87], [-2.174, 8.392, 8.871], [-6.224, 4.176, 8.976], [0.009, 8.804, 10.233], [-4.093, 3.329, 10.225], [-0.09, 4.338, 10.338], [-0.016, 0.133, 10.383], [-4.26, 8.368, 10.374], [-0.268, 6.641, 11.618], [-4.874, 10.463, 11.921], [0.305, 2.45, 12.094], [-2.729, 4.173, 12.258], [-4.4, 7.062, 12.611], [1.754, 9.086, 12.869], [-1.95, 10.802, 12.892], [-8.223, 4.237, 13.421], [1.504, 6.549, 13.45], [-1.993, 6.267, 13.446], [-4.766, 4.496, 13.676], [-3.832, 9.193, 14.07], [-6.621, 7.111, 14.091], [-1.709, 2.856, 14.137], [-0.388, 9.322, 14.32], [-0.213, 4.911, 15.008], [-2.386, 11.241, 15.228], [2.04, 8.535, 15.251], [-4.219, 6.527, 15.314], [2.316, 5.115, 15.695], [-2.089, 7.837, 15.748], [-3.884, 3.066, 15.794], [0.044, 1.55, 15.758], [0.33, 7.044, 16.697], [-2.404, 5.118, 16.738], [-4.552, 11.351, 16.732], [-5.9, 5.01, 16.759], [-1.602, 9.907, 17.459], [0.501, 3.652, 17.419], [-4.404, 7.987, 17.53], [-2.309, 1.688, 17.493], [0.108, 0.928, 18.429], [-1.981, 7.195, 18.443], [-4.267, 3.615, 18.414], [1.977, 5.709, 18.405], [0.176, 8.556, 19.008], [-6.089, 6.508, 19.04], [-3.786, 10.112, 19.058], [-1.681, 3.824, 19.037], [-3.663, 5.744, 19.996], [2.599, 7.842, 19.996], [-6.463, 3.792, 20.026], [-0.199, 5.862, 20.018], [-3.53, 2.301, 20.704], [-5.614, 8.602, 20.705], [-2.162, 8.693, 20.726], [-0.074, 2.421, 20.716], [-6.006, 5.896, 21.692], [0.273, 7.962, 21.701], [-2.034, 4.326, 21.675], [-4.111, 10.645, 21.69], [-1.734, 0.987, 22.292], [-3.862, 7.265, 22.287], [-1.552, 10.817, 22.299], [0.544, 4.536, 22.299], [-1.431, 6.482, 23.154], [-7.653, 4.427, 23.252], [-4.242, 4.533, 23.211], [2.036, 6.583, 23.244]]}}, {"contact_face": "(100)", "contact_strains_percent": [5.0, -4.5], "area_angstrom2": 104.6, "formula": "Ge30Hf40In48P58", "electron_barrier_eV": 0.47, "hole_barrier_eV": 0.87, "interface_energy_J_per_m2": 0.37, "rough_electron_barriers_at_the_semiconductors_upper_and_lower_faces_from_the_field_in_its_middle_eV": [0.56, 0.37], "k_mesh": [4, 2, 1], "largest_force_eV_per_angstrom": 0.119, "relaxation_settled": true, "thickest_mixed_layer_angstrom": 0.0, "contact_atoms": 70, "contact_atoms_over_3.6_angstrom_from_the_semiconductors": 46, "structure_from_the_learned_potential": {"lattice_angstrom": [[4.174, 8.349, 0.0], [-8.349, 8.349, 0.0], [2.103, 2.511, 38.291]], "species": ["Ge", "Ge", "Ge", "Ge", "Ge", "Ge", "Ge", "Ge", "Ge", "Ge", "Hf", "Hf", "Hf", "Hf", "Hf", "Hf", "Hf", "Hf", "Hf", "Hf", "P", "P", "P", "P", "P", "P", "P", "P", "In", "In", "In", "In", "In", "In", "P", "P", "P", "P", "P", "P", "In", "In", "In", "In", "In", "In", "P", "P", "P", "P", "P", "P", "In", "In", "In", "In", "In", "In", "P", "P", "P", "P", "P", "P", "In", "In", "In", "In", "In", "In", "P", "P", "P", "P", "P", "P", "In", "In", "In", "In", "In", "In", "P", "P", "P", "P", "P", "P", "In", "In", "In", "In", "In", "In", "P", "P", "P", "P", "P", "P", "In", "In", "In", "In", "In", "In", "P", "P", "P", "P", "P", "P", "In", "In", "In", "In", "In", "In", "P", "P", "P", "P", "P", "P", "P", "P", "Hf", "Hf", "Hf", "Hf", "Hf", "Hf", "Hf", "Hf", "Hf", "Hf", "Ge", "Ge", "Ge", "Ge", "Ge", "Ge", "Ge", "Ge", "Ge", "Ge", "Hf", "Hf", "Hf", "Hf", "Hf", "Hf", "Hf", "Hf", "Hf", "Hf", "Ge", "Ge", "Ge", "Ge", "Ge", "Ge", "Ge", "Ge", "Ge", "Ge", "Hf", "Hf", "Hf", "Hf", "Hf", "Hf", "Hf", "Hf", "Hf", "Hf"], "cartesian_positions_angstrom": [[-5.193, 11.053, -15.957], [-0.221, 1.064, -15.925], [-1.798, 12.852, -15.859], [0.487, 7.745, -15.804], [-2.64, 6.185, -15.707], [3.044, 7.012, -15.385], [-0.196, 5.211, -15.341], [-3.572, 3.636, -15.215], [-6.055, 8.658, -15.145], [-2.771, 10.357, -15.026], [-4.107, 13.074, -14.49], [0.939, 2.94, -14.352], [1.704, 9.636, -14.329], [-4.807, 6.472, -14.081], [-1.526, 8.105, -13.791], [1.423, 6.121, -13.443], [-3.819, 16.272, -13.392], [-1.853, 4.559, -13.316], [-1.227, 11.713, -13.221], [-4.755, 10.047, -13.106], [-5.753, 12.421, -12.688], [-2.703, 14.108, -12.597], [-0.894, 2.232, -12.495], [-3.61, 7.95, -12.329], [-0.025, 9.666, -12.287], [-0.579, 6.356, -11.988], [-7.241, 9.763, -11.938], [-3.96, 5.0, -11.911], [-2.621, 10.477, -10.684], [2.145, 6.377, -10.625], [1.714, 10.362, -10.365], [-5.978, 6.1, -10.215], [-2.347, 6.318, -10.172], [-5.642, 10.517, -10.096], [-2.136, 8.514, -8.923], [2.117, 4.346, -8.909], [-2.153, 4.111, -8.854], [2.098, 8.315, -8.891], [-6.157, 8.286, -8.852], [-2.108, 12.359, -8.829], [0.039, 0.015, -7.429], [0.01, 4.162, -7.437], [-0.027, 8.341, -7.436], [-0.034, 12.466, -7.335], [-4.128, 8.346, -7.312], [-4.185, 12.592, -7.357], [0.013, 2.091, -5.936], [-0.012, 6.253, -5.948], [0.0, 10.382, -5.892], [-4.165, 6.23, -5.895], [-4.183, 10.469, -5.903], [-4.171, 14.662, -5.896], [-6.262, 6.262, -4.428], [-6.262, 10.436, -4.428], [2.087, 6.262, -4.428], [-2.087, 2.087, -4.428], [-2.087, 6.262, -4.428], [-2.087, 10.436, -4.428], [-6.262, 8.349, -2.952], [2.087, 4.174, -2.952], [2.087, 8.349, -2.952], [-2.087, 4.174, -2.952], [-2.087, 8.349, -2.952], [-2.087, 12.524, -2.952], [0.0, 12.524, -1.476], [-4.174, 8.349, -1.476], [-4.174, 12.524, -1.476], [0.0, 0.0, -1.476], [0.0, 4.174, -1.476], [0.0, 8.349, -1.476], [-4.174, 6.262, 0.0], [-4.174, 10.436, 0.0], [-4.174, 14.611, 0.0], [0.0, 2.087, 0.0], [0.0, 6.262, 0.0], [0.0, 10.436, 0.0], [-2.087, 2.087, 1.476], [-2.087, 6.262, 1.476], [-2.087, 10.436, 1.476], [-2.087, 14.611, 1.476], [-6.262, 10.436, 1.476], [2.087, 6.262, 1.476], [-2.087, 4.174, 2.952], [-2.087, 8.349, 2.952], [-2.087, 12.524, 2.952], [-6.262, 8.349, 2.952], [2.087, 4.174, 2.952], [2.087, 8.349, 2.952], [0.0, 0.0, 4.428], [0.0, 4.174, 4.428], [0.0, 8.349, 4.428], [-4.174, 4.174, 4.428], [-4.174, 8.349, 4.428], [-4.174, 12.524, 4.428], [-0.014, 2.08, 5.904], [-0.027, 6.255, 5.877], [0.046, 10.439, 5.897], [-4.187, 6.267, 5.922], [-4.168, 10.449, 5.916], [-4.183, 14.6, 5.932], [-2.088, 14.62, 7.419], [-6.283, 10.506, 7.365], [2.028, 6.205, 7.367], [-2.074, 1.935, 7.431], [-2.087, 6.31, 7.384], [-2.042, 10.487, 7.346], [-2.167, 4.135, 8.762], [-1.848, 8.43, 8.826], [-6.154, 8.437, 8.829], [2.14, 8.172, 8.921], [1.954, 4.177, 8.942], [-2.219, 12.518, 8.924], [-3.994, 8.603, 10.204], [-4.211, 4.253, 10.256], [-0.227, 3.983, 10.378], [-8.15, 8.293, 10.413], [-4.332, 12.759, 10.53], [0.112, 8.38, 10.619], [-3.767, 6.448, 11.47], [-1.107, 1.765, 11.546], [-5.922, 10.916, 12.122], [-3.114, 9.619, 12.487], [-6.747, 7.668, 12.625], [-0.01, 11.56, 12.642], [-0.823, 5.12, 12.719], [2.385, 6.784, 12.746], [1.343, 9.25, 13.255], [-2.16, 7.324, 13.261], [-5.311, 5.694, 13.33], [0.254, 2.842, 13.384], [-4.91, 12.844, 13.401], [-5.202, 9.308, 14.05], [-1.804, 10.814, 14.313], [-2.586, 4.202, 14.48], [-4.237, 15.887, 14.526], [0.753, 5.974, 14.564], [-0.569, 8.561, 15.139], [-3.957, 6.975, 15.219], [-3.052, 13.53, 15.277], [-1.42, 1.888, 15.318], [-6.476, 12.019, 15.426], [-4.026, 11.114, 15.881], [-7.248, 9.538, 15.945], [-0.639, 12.784, 15.99], [-1.523, 6.186, 16.05], [1.85, 7.886, 16.101], [-5.267, 13.858, 16.961], [0.515, 10.447, 16.901], [-6.109, 7.136, 16.888], [-0.339, 3.818, 16.96], [-2.79, 8.801, 16.857], [-5.702, 10.514, 17.957], [0.076, 7.152, 17.996], [-2.4, 12.124, 17.918], [3.502, 8.842, 17.971], [-3.265, 5.471, 17.966], [1.425, 4.5, 18.877], [-1.072, 9.505, 18.837], [-3.492, 14.494, 18.868], [-1.946, 2.804, 18.865], [-4.362, 7.852, 18.841], [-3.477, 10.256, 19.552], [2.328, 6.887, 19.491], [-0.202, 11.919, 19.558], [-6.815, 8.591, 19.503], [-1.079, 5.221, 19.547], [-4.696, 12.583, 20.412], [1.126, 9.23, 20.436], [-5.477, 5.952, 20.457], [0.255, 2.578, 20.432], [-2.144, 7.626, 20.477], [-5.089, 9.304, 21.449], [0.69, 5.909, 21.443], [-1.751, 10.975, 21.53], [-4.267, 15.914, 21.39], [-2.679, 4.282, 21.533]]}, "structure_relaxed_in_r2scan": {"lattice_angstrom": [[4.174, 8.349, 0.0], [-8.349, 8.349, 0.0], [2.06, 2.558, 38.269]], "species": ["Ge", "Ge", "Ge", "Ge", "Ge", "Ge", "Ge", "Ge", "Ge", "Ge", "Hf", "Hf", "Hf", "Hf", "Hf", "Hf", "Hf", "Hf", "Hf", "Hf", "P", "P", "P", "P", "P", "P", "P", "P", "In", "In", "In", "In", "In", "In", "P", "P", "P", "P", "P", "P", "In", "In", "In", "In", "In", "In", "P", "P", "P", "P", "P", "P", "In", "In", "In", "In", "In", "In", "P", "P", "P", "P", "P", "P", "In", "In", "In", "In", "In", "In", "P", "P", "P", "P", "P", "P", "In", "In", "In", "In", "In", "In", "P", "P", "P", "P", "P", "P", "In", "In", "In", "In", "In", "In", "P", "P", "P", "P", "P", "P", "In", "In", "In", "In", "In", "In", "P", "P", "P", "P", "P", "P", "In", "In", "In", "In", "In", "In", "P", "P", "P", "P", "P", "P", "P", "P", "Hf", "Hf", "Hf", "Hf", "Hf", "Hf", "Hf", "Hf", "Hf", "Hf", "Ge", "Ge", "Ge", "Ge", "Ge", "Ge", "Ge", "Ge", "Ge", "Ge", "Hf", "Hf", "Hf", "Hf", "Hf", "Hf", "Hf", "Hf", "Hf", "Hf", "Ge", "Ge", "Ge", "Ge", "Ge", "Ge", "Ge", "Ge", "Ge", "Ge", "Hf", "Hf", "Hf", "Hf", "Hf", "Hf", "Hf", "Hf", "Hf", "Hf"], "cartesian_positions_angstrom": [[-5.179, 11.02, -15.945], [-0.169, 1.007, -15.926], [-1.77, 12.81, -15.836], [0.541, 7.724, -15.8], [-2.647, 6.15, -15.702], [3.053, 7.001, -15.391], [-0.192, 5.224, -15.365], [-3.558, 3.638, -15.216], [-6.037, 8.644, -15.146], [-2.76, 10.359, -15.043], [-4.095, 13.073, -14.488], [0.946, 2.95, -14.37], [1.714, 9.646, -14.342], [-4.802, 6.484, -14.05], [-1.483, 8.019, -13.832], [1.457, 6.112, -13.426], [-3.821, 16.347, -13.395], [-1.837, 4.556, -13.294], [-1.183, 11.693, -13.174], [-4.75, 10.061, -13.096], [-5.756, 12.431, -12.666], [-2.738, 14.169, -12.592], [-0.886, 2.249, -12.511], [-3.561, 7.977, -12.333], [-0.06, 9.598, -12.306], [-0.541, 6.325, -11.968], [-7.257, 9.787, -11.864], [-3.944, 5.018, -11.876], [-2.621, 10.503, -10.7], [2.153, 6.416, -10.608], [1.677, 10.374, -10.405], [-6.039, 6.092, -10.209], [-2.293, 6.334, -10.151], [-5.582, 10.573, -10.091], [-2.142, 8.53, -8.911], [2.098, 4.363, -8.892], [-2.163, 4.106, -8.865], [2.08, 8.355, -8.891], [-6.165, 8.301, -8.888], [-2.132, 12.364, -8.812], [0.04, 0.019, -7.442], [-0.003, 4.158, -7.432], [-0.037, 8.346, -7.424], [-0.039, 12.471, -7.337], [-4.142, 8.34, -7.323], [-4.206, 12.603, -7.339], [0.012, 2.087, -5.933], [-0.016, 6.254, -5.94], [-0.002, 10.392, -5.885], [-4.168, 6.234, -5.89], [-4.187, 10.466, -5.901], [-4.173, 14.676, -5.888], [-6.262, 6.262, -4.428], [-6.262, 10.436, -4.428], [2.087, 6.262, -4.428], [-2.087, 2.087, -4.428], [-2.087, 6.262, -4.428], [-2.087, 10.436, -4.428], [-6.262, 8.349, -2.952], [2.087, 4.174, -2.952], [2.087, 8.349, -2.952], [-2.087, 4.174, -2.952], [-2.087, 8.349, -2.952], [-2.087, 12.524, -2.952], [0.0, 12.524, -1.476], [-4.174, 8.349, -1.476], [-4.174, 12.524, -1.476], [0.0, 0.0, -1.476], [0.0, 4.174, -1.476], [0.0, 8.349, -1.476], [-4.174, 6.262, 0.0], [-4.174, 10.436, 0.0], [-4.174, 14.611, 0.0], [0.0, 2.087, 0.0], [0.0, 6.262, 0.0], [0.0, 10.436, 0.0], [-2.087, 2.087, 1.476], [-2.087, 6.262, 1.476], [-2.087, 10.436, 1.476], [-2.087, 14.611, 1.476], [-6.262, 10.436, 1.476], [2.087, 6.262, 1.476], [-2.087, 4.174, 2.952], [-2.087, 8.349, 2.952], [-2.087, 12.524, 2.952], [-6.262, 8.349, 2.952], [2.087, 4.174, 2.952], [2.087, 8.349, 2.952], [0.0, 0.0, 4.428], [0.0, 4.174, 4.428], [0.0, 8.349, 4.428], [-4.174, 4.174, 4.428], [-4.174, 8.349, 4.428], [-4.174, 12.524, 4.428], [-0.001, 2.083, 5.896], [-0.018, 6.252, 5.877], [0.063, 10.436, 5.893], [-4.176, 6.266, 5.918], [-4.16, 10.448, 5.91], [-4.179, 14.6, 5.927], [-2.078, 14.621, 7.415], [-6.272, 10.521, 7.365], [2.038, 6.19, 7.374], [-2.05, 1.922, 7.43], [-2.076, 6.298, 7.388], [-2.029, 10.478, 7.339], [-2.12, 4.119, 8.773], [-1.845, 8.422, 8.828], [-6.156, 8.446, 8.819], [2.164, 8.162, 8.923], [2.011, 4.175, 8.969], [-2.161, 12.512, 8.915], [-3.994, 8.583, 10.19], [-4.163, 4.243, 10.269], [-0.168, 3.966, 10.396], [-8.132, 8.311, 10.414], [-4.218, 12.691, 10.534], [0.124, 8.381, 10.617], [-3.768, 6.444, 11.442], [-1.135, 1.76, 11.506], [-5.99, 10.901, 12.133], [-3.159, 9.64, 12.486], [-6.797, 7.638, 12.628], [0.003, 11.549, 12.667], [-0.85, 5.12, 12.73], [2.41, 6.744, 12.759], [1.379, 9.206, 13.243], [-2.173, 7.296, 13.272], [-5.341, 5.694, 13.308], [0.204, 2.843, 13.384], [-4.874, 12.815, 13.378], [-5.255, 9.288, 14.07], [-1.83, 10.826, 14.294], [-2.593, 4.201, 14.524], [-4.265, 15.882, 14.572], [0.76, 5.934, 14.581], [-0.584, 8.573, 15.154], [-3.994, 6.991, 15.219], [-3.058, 13.521, 15.318], [-1.43, 1.876, 15.345], [-6.477, 11.981, 15.444], [-4.055, 11.159, 15.875], [-7.294, 9.566, 15.958], [-0.667, 12.828, 15.992], [-1.547, 6.252, 16.037], [1.809, 7.918, 16.092], [-5.3, 13.886, 16.967], [0.498, 10.484, 16.905], [-6.136, 7.186, 16.902], [-0.373, 3.868, 16.952], [-2.825, 8.852, 16.855], [-5.72, 10.534, 17.992], [0.06, 7.18, 18.015], [-2.42, 12.148, 17.927], [3.479, 8.874, 17.988], [-3.275, 5.49, 17.972], [1.406, 4.51, 18.868], [-1.093, 9.532, 18.829], [-3.523, 14.512, 18.857], [-1.962, 2.833, 18.86], [-4.374, 7.861, 18.844], [-3.485, 10.24, 19.539], [2.31, 6.897, 19.497], [-0.204, 11.901, 19.546], [-6.817, 8.583, 19.501], [-1.08, 5.222, 19.538], [-4.692, 12.581, 20.373], [1.109, 9.246, 20.417], [-5.492, 5.94, 20.44], [0.244, 2.57, 20.401], [-2.155, 7.616, 20.45], [-5.098, 9.294, 21.454], [0.686, 5.873, 21.444], [-1.782, 10.981, 21.519], [-4.265, 15.918, 21.371], [-2.675, 4.272, 21.518]]}}, {"contact_face": "(101)", "contact_strains_percent": [6.8, -4.8], "area_angstrom2": 69.7, "formula": "Ge26Hf34In32P36", "electron_barrier_eV": -0.11, "hole_barrier_eV": 1.45, "interface_energy_J_per_m2": 0.24, "rough_electron_barriers_at_the_semiconductors_upper_and_lower_faces_from_the_field_in_its_middle_eV": [-0.27, 0.04], "k_mesh": [4, 4, 1], "largest_force_eV_per_angstrom": 0.033, "relaxation_settled": true, "thickest_mixed_layer_angstrom": 0.9, "contact_atoms": 60, "contact_atoms_over_3.6_angstrom_from_the_semiconductors": 36, "structure_from_the_learned_potential": {"lattice_angstrom": [[8.349, 0.0, 0.0], [0.0, 8.349, 0.0], [4.18, -0.297, 40.583]], "species": ["Ge", "Ge", "Hf", "Hf", "Ge", "Ge", "Ge", "Ge", "Ge", "Hf", "Hf", "Ge", "Hf", "Hf", "Hf", "Hf", "Hf", "Hf", "P", "P", "P", "P", "In", "In", "In", "In", "P", "P", "P", "P", "In", "In", "In", "In", "P", "P", "P", "P", "In", "In", "In", "In", "P", "P", "P", "P", "In", "In", "In", "In", "P", "P", "P", "P", "In", "In", "In", "In", "P", "P", "P", "P", "In", "In", "In", "In", "P", "P", "P", "P", "In", "In", "In", "In", "P", "P", "P", "P", "In", "In", "In", "In", "Hf", "Hf", "P", "P", "P", "P", "Ge", "Ge", "Hf", "Hf", "Hf", "Hf", "Hf", "Hf", "Ge", "Ge", "Hf", "Hf", "Ge", "Ge", "Ge", "Ge", "Hf", "Hf", "Ge", "Ge", "Hf", "Hf", "Hf", "Hf", "Ge", "Ge", "Hf", "Hf", "Ge", "Ge", "Ge", "Ge", "Hf", "Hf", "Ge", "Ge", "Hf", "Hf", "Hf", "Hf"], "cartesian_positions_angstrom": [[2.088, 3.965, -16.665], [6.266, 3.966, -16.665], [0.002, 2.12, -16.613], [4.176, 2.128, -16.6], [0.005, 7.677, -16.272], [4.179, 7.681, -16.254], [2.086, 0.793, -15.312], [6.263, 0.795, -15.311], [0.003, 4.444, -15.088], [6.272, 6.285, -15.054], [2.084, 6.284, -15.053], [4.176, 4.464, -15.064], [6.257, 3.042, -13.906], [2.096, 3.039, -13.906], [-0.001, 0.241, -13.555], [4.172, 0.25, -13.536], [-0.003, 5.399, -12.634], [4.182, 5.336, -12.599], [6.204, 7.098, -12.578], [2.147, 7.092, -12.574], [-0.002, 2.626, -12.196], [4.172, 2.609, -12.177], [2.069, 2.118, -10.483], [6.271, 2.112, -10.484], [6.836, 6.209, -10.125], [1.495, 6.215, -10.122], [6.288, 0.036, -8.935], [2.061, 0.041, -8.936], [2.125, 4.112, -8.846], [6.228, 4.105, -8.842], [4.175, 4.143, -7.329], [4.173, 8.338, -7.449], [0.002, 4.136, -7.366], [-0.0, 8.413, -7.374], [4.176, 6.272, -5.938], [4.175, 2.038, -5.912], [0.001, 6.276, -5.953], [0.001, 2.096, -5.88], [6.262, 2.087, -4.428], [6.262, 6.262, -4.428], [2.087, 2.087, -4.428], [2.087, 6.262, -4.428], [6.262, 4.174, -2.952], [6.262, 0.0, -2.952], [2.087, 4.174, -2.952], [2.087, 0.0, -2.952], [0.0, 8.349, -1.476], [0.0, 4.174, -1.476], [4.174, 8.349, -1.476], [4.174, 4.174, -1.476], [0.0, 2.087, 0.0], [0.0, 6.262, 0.0], [4.174, 2.087, 0.0], [4.174, 6.262, 0.0], [2.087, 6.262, 1.476], [2.087, 2.087, 1.476], [6.262, 6.262, 1.476], [6.262, 2.087, 1.476], [2.087, 0.0, 2.952], [2.087, 4.174, 2.952], [6.262, 0.0, 2.952], [6.262, 4.174, 2.952], [4.174, 4.174, 4.428], [4.174, 8.349, 4.428], [0.0, 4.174, 4.428], [0.0, 0.0, 4.428], [4.173, 6.283, 5.92], [4.174, 2.063, 5.938], [-0.001, 6.283, 5.92], [-0.0, 2.063, 5.938], [6.261, 2.105, 7.402], [6.26, 6.278, 7.37], [2.086, 2.105, 7.402], [2.085, 6.278, 7.37], [2.092, 4.239, 8.838], [6.267, 4.239, 8.838], [6.258, 8.218, 9.072], [2.083, 8.218, 9.072], [4.171, 1.108, 9.976], [8.346, 1.108, 9.976], [0.006, 3.86, 10.262], [4.18, 3.86, 10.262], [2.092, 7.65, 11.749], [6.267, 7.65, 11.749], [0.007, 6.064, 11.89], [4.182, 6.063, 11.89], [4.183, 0.673, 12.653], [0.009, 0.673, 12.653], [4.185, 3.076, 13.046], [0.011, 3.077, 13.046], [6.272, 4.825, 13.092], [2.097, 4.825, 13.092], [6.27, 1.547, 14.127], [2.095, 1.547, 14.127], [0.009, 7.096, 14.43], [4.183, 7.095, 14.43], [6.27, 5.711, 15.566], [2.095, 5.711, 15.566], [4.183, 3.847, 15.676], [0.008, 3.848, 15.676], [0.01, 1.007, 15.972], [4.184, 1.006, 15.97], [6.27, 2.468, 16.867], [2.094, 2.468, 16.867], [6.271, 7.997, 17.18], [2.098, 7.997, 17.18], [4.184, 6.159, 17.243], [0.01, 6.161, 17.244], [6.274, 4.702, 18.332], [2.096, 4.702, 18.332], [4.183, 1.961, 18.662], [0.008, 1.963, 18.665], [6.27, 0.504, 19.748], [2.095, 0.504, 19.749], [4.183, 7.017, 19.806], [0.008, 7.021, 19.807], [4.184, 4.191, 20.133], [0.01, 4.194, 20.14], [6.272, 5.656, 21.03], [2.092, 5.656, 21.03], [6.27, 2.823, 21.366], [2.098, 2.823, 21.366], [4.183, 0.982, 21.409], [0.009, 0.988, 21.418], [6.276, 7.883, 22.517], [2.094, 7.883, 22.517], [4.183, 5.144, 22.819], [0.008, 5.147, 22.832]]}, "structure_relaxed_in_r2scan": {"lattice_angstrom": [[8.349, 0.0, 0.0], [0.0, 8.349, 0.0], [4.184, -0.292, 40.581]], "species": ["Ge", "Ge", "Hf", "Hf", "Ge", "Ge", "Ge", "Ge", "Ge", "Hf", "Hf", "Ge", "Hf", "Hf", "Hf", "Hf", "Hf", "Hf", "P", "P", "P", "P", "In", "In", "In", "In", "P", "P", "P", "P", "In", "In", "In", "In", "P", "P", "P", "P", "In", "In", "In", "In", "P", "P", "P", "P", "In", "In", "In", "In", "P", "P", "P", "P", "In", "In", "In", "In", "P", "P", "P", "P", "In", "In", "In", "In", "P", "P", "P", "P", "In", "In", "In", "In", "P", "P", "P", "P", "In", "In", "In", "In", "Hf", "Hf", "P", "P", "P", "P", "Ge", "Ge", "Hf", "Hf", "Hf", "Hf", "Hf", "Hf", "Ge", "Ge", "Hf", "Hf", "Ge", "Ge", "Ge", "Ge", "Hf", "Hf", "Ge", "Ge", "Hf", "Hf", "Hf", "Hf", "Ge", "Ge", "Hf", "Hf", "Ge", "Ge", "Ge", "Ge", "Hf", "Hf", "Ge", "Ge", "Hf", "Hf", "Hf", "Hf"], "cartesian_positions_angstrom": [[2.086, 3.988, -16.658], [6.262, 3.988, -16.658], [-0.001, 2.166, -16.576], [4.174, 2.175, -16.564], [-0.0, 7.697, -16.259], [4.174, 7.704, -16.223], [2.087, 0.87, -15.266], [6.261, 0.87, -15.266], [-0.0, 4.504, -15.089], [6.278, 6.32, -15.055], [2.07, 6.319, -15.055], [4.174, 4.535, -15.072], [6.249, 3.144, -13.882], [2.099, 3.144, -13.882], [-0.0, 0.299, -13.557], [4.173, 0.316, -13.52], [-0.002, 5.483, -12.622], [4.175, 5.415, -12.595], [6.202, 7.149, -12.562], [2.146, 7.147, -12.562], [-0.001, 2.809, -12.141], [4.174, 2.799, -12.107], [2.061, 2.033, -10.548], [6.287, 2.033, -10.548], [6.834, 6.186, -10.134], [1.51, 6.188, -10.133], [6.284, 0.012, -8.906], [2.063, 0.013, -8.906], [2.11, 4.049, -8.87], [6.238, 4.047, -8.869], [4.174, 4.123, -7.379], [4.174, 8.326, -7.437], [0.0, 4.103, -7.4], [-0.001, 8.394, -7.376], [4.174, 6.243, -5.93], [4.174, 2.04, -5.901], [-0.0, 6.246, -5.942], [-0.0, 2.081, -5.862], [6.262, 2.087, -4.428], [6.262, 6.262, -4.428], [2.087, 2.087, -4.428], [2.087, 6.262, -4.428], [6.262, 4.174, -2.952], [6.262, 0.0, -2.952], [2.087, 4.174, -2.952], [2.087, 0.0, -2.952], [0.0, 8.349, -1.476], [0.0, 4.174, -1.476], [4.174, 8.349, -1.476], [4.174, 4.174, -1.476], [0.0, 2.087, 0.0], [0.0, 6.262, 0.0], [4.174, 2.087, 0.0], [4.174, 6.262, 0.0], [2.087, 6.262, 1.476], [2.087, 2.087, 1.476], [6.262, 6.262, 1.476], [6.262, 2.087, 1.476], [2.087, 0.0, 2.952], [2.087, 4.174, 2.952], [6.262, 0.0, 2.952], [6.262, 4.174, 2.952], [4.174, 4.174, 4.428], [4.174, 8.349, 4.428], [0.0, 4.174, 4.428], [0.0, 0.0, 4.428], [4.174, 6.273, 5.897], [4.175, 2.064, 5.927], [-0.001, 6.273, 5.897], [0.001, 2.064, 5.927], [6.263, 2.088, 7.413], [6.261, 6.256, 7.365], [2.088, 2.087, 7.413], [2.086, 6.256, 7.365], [2.085, 4.217, 8.833], [6.259, 4.217, 8.833], [6.264, 8.222, 9.019], [2.089, 8.222, 9.019], [4.177, 1.086, 9.968], [8.352, 1.085, 9.969], [-0.003, 3.848, 10.287], [4.172, 3.849, 10.288], [2.094, 7.628, 11.77], [6.269, 7.628, 11.77], [0.009, 6.084, 11.883], [4.183, 6.084, 11.881], [4.184, 0.696, 12.655], [0.009, 0.695, 12.656], [4.185, 3.063, 13.028], [0.011, 3.062, 13.032], [6.272, 4.83, 13.061], [2.098, 4.83, 13.061], [6.273, 1.593, 14.167], [2.097, 1.593, 14.167], [0.009, 7.108, 14.422], [4.183, 7.108, 14.419], [6.271, 5.709, 15.556], [2.096, 5.709, 15.556], [4.184, 3.87, 15.667], [0.009, 3.871, 15.669], [0.01, 1.011, 15.963], [4.184, 1.012, 15.96], [6.271, 2.506, 16.875], [2.096, 2.506, 16.875], [6.27, 8.009, 17.156], [2.098, 8.009, 17.156], [4.184, 6.203, 17.251], [0.009, 6.205, 17.254], [6.273, 4.753, 18.342], [2.095, 4.753, 18.342], [4.183, 1.957, 18.652], [0.009, 1.96, 18.656], [6.27, 0.514, 19.746], [2.096, 0.515, 19.746], [4.184, 7.059, 19.828], [0.009, 7.064, 19.83], [4.184, 4.208, 20.114], [0.009, 4.21, 20.122], [6.272, 5.713, 21.056], [2.095, 5.713, 21.056], [6.268, 2.849, 21.351], [2.1, 2.849, 21.351], [4.184, 1.03, 21.433], [0.009, 1.04, 21.44], [6.278, 7.948, 22.559], [2.089, 7.948, 22.56], [4.183, 5.166, 22.812], [0.009, 5.175, 22.824]]}}, {"contact_face": "(101)", "contact_strains_percent": [6.6, -4.7], "area_angstrom2": 104.6, "formula": "Ge36Hf45In48P55", "electron_barrier_eV": 0.42, "hole_barrier_eV": 0.92, "interface_energy_J_per_m2": 0.24, "k_mesh": [4, 2, 1], "largest_force_eV_per_angstrom": 0.074, "relaxation_settled": true, "thickest_mixed_layer_angstrom": 0.2, "contact_atoms": 81, "contact_atoms_over_3.6_angstrom_from_the_semiconductors": 51, "structure_from_the_learned_potential": {"lattice_angstrom": [[4.174, 8.349, 0.0], [-8.349, 8.349, 0.0], [-1.857, 3.984, 39.997]], "species": ["Ge", "Ge", "Hf", "Ge", "Hf", "Hf", "Ge", "Ge", "Ge", "Ge", "Ge", "Ge", "Ge", "Hf", "Ge", "Hf", "Hf", "Ge", "Hf", "Hf", "Hf", "Hf", "Hf", "Hf", "Hf", "P", "P", "Hf", "P", "P", "P", "P", "In", "In", "In", "In", "In", "In", "P", "P", "P", "P", "P", "P", "In", "In", "In", "In", "In", "In", "P", "P", "P", "P", "P", "P", "In", "In", "In", "In", "In", "In", "P", "P", "P", "P", "P", "P", "In", "In", "In", "In", "In", "In", "P", "P", "P", "P", "P", "P", "In", "In", "In", "In", "In", "In", "P", "P", "P", "P", "P", "P", "In", "In", "In", "In", "In", "In", "P", "P", "P", "P", "P", "P", "In", "In", "In", "In", "In", "In", "P", "P", "P", "P", "P", "P", "In", "In", "In", "In", "In", "In", "P", "P", "P", "P", "P", "P", "Hf", "P", "Hf", "Hf", "Hf", "Hf", "Hf", "Hf", "Ge", "Ge", "Hf", "Hf", "Hf", "Ge", "Ge", "Ge", "Ge", "Ge", "Ge", "Ge", "Hf", "Ge", "Hf", "Ge", "Ge", "Hf", "Hf", "Hf", "Hf", "Hf", "Hf", "Hf", "Ge", "Ge", "Ge", "Hf", "Hf", "Hf", "Ge", "Ge", "Ge", "Ge", "Ge", "Ge", "Hf", "Hf", "Hf", "Ge", "Ge", "Ge", "Hf", "Hf", "Hf", "Hf", "Hf", "Hf"], "cartesian_positions_angstrom": [[-3.113, 7.964, -16.662], [-5.993, 10.826, -16.632], [-6.042, 8.141, -16.627], [-0.434, 5.289, -16.547], [-3.259, 5.307, -16.53], [-0.539, 2.609, -16.499], [-4.293, 14.634, -16.226], [-1.536, 11.823, -16.215], [1.291, 9.066, -16.093], [-5.748, 5.81, -15.306], [-0.064, 0.248, -15.261], [1.168, 11.337, -15.076], [-4.12, 9.607, -15.092], [-4.043, 12.289, -15.044], [1.429, 4.097, -14.888], [1.655, 6.719, -14.895], [-1.274, 9.5, -14.917], [-1.141, 6.892, -14.582], [-3.858, 7.123, -13.954], [-6.656, 9.985, -13.817], [-1.213, 4.411, -13.712], [-0.871, 12.337, -13.361], [2.472, 9.54, -13.33], [-3.317, 15.118, -13.34], [-3.662, 10.163, -12.582], [-3.451, 12.681, -12.525], [2.516, 7.072, -12.47], [-6.063, 12.786, -12.334], [-1.016, 9.996, -12.376], [-5.504, 8.204, -12.336], [-3.171, 5.347, -12.212], [0.07, 2.785, -12.128], [1.949, 10.385, -10.535], [-2.406, 14.737, -10.471], [-5.598, 10.305, -10.298], [-1.646, 6.132, -10.254], [1.185, 6.518, -10.236], [-2.394, 10.365, -9.983], [2.152, 4.271, -9.165], [-1.992, 12.643, -8.919], [-2.059, 4.024, -8.874], [2.007, 8.43, -8.797], [-6.306, 8.359, -8.796], [-2.108, 8.195, -8.735], [-0.057, 0.011, -7.358], [0.088, 4.102, -7.496], [-0.021, 8.348, -7.267], [0.052, 12.539, -7.388], [-4.223, 8.32, -7.308], [-4.161, 12.603, -7.497], [0.016, 2.097, -5.906], [0.016, 6.178, -5.924], [-0.011, 10.465, -5.88], [-4.174, 6.239, -5.871], [-4.182, 10.5, -5.957], [-4.18, 14.608, -5.915], [-6.262, 6.262, -4.428], [-6.262, 10.436, -4.428], [2.087, 6.262, -4.428], [-2.087, 2.087, -4.428], [-2.087, 6.262, -4.428], [-2.087, 10.436, -4.428], [-6.262, 8.349, -2.952], [2.087, 4.174, -2.952], [2.087, 8.349, -2.952], [-2.087, 4.174, -2.952], [-2.087, 8.349, -2.952], [-2.087, 12.524, -2.952], [0.0, 12.524, -1.476], [-4.174, 8.349, -1.476], [-4.174, 12.524, -1.476], [0.0, 0.0, -1.476], [0.0, 4.174, -1.476], [0.0, 8.349, -1.476], [-4.174, 6.262, 0.0], [-4.174, 10.436, 0.0], [-4.174, 14.611, 0.0], [0.0, 2.087, 0.0], [0.0, 6.262, 0.0], [0.0, 10.436, 0.0], [-2.087, 2.087, 1.476], [-2.087, 6.262, 1.476], [-2.087, 10.436, 1.476], [-2.087, 14.611, 1.476], [-6.262, 10.436, 1.476], [2.087, 6.262, 1.476], [-2.087, 4.174, 2.952], [-2.087, 8.349, 2.952], [-2.087, 12.524, 2.952], [-6.262, 8.349, 2.952], [2.087, 4.174, 2.952], [2.087, 8.349, 2.952], [0.0, 0.0, 4.428], [0.0, 4.174, 4.428], [0.0, 8.349, 4.428], [-4.174, 4.174, 4.428], [-4.174, 8.349, 4.428], [-4.174, 12.524, 4.428], [0.032, 2.084, 5.896], [-0.014, 6.251, 5.914], [0.0, 10.434, 5.95], [-4.13, 6.262, 5.895], [-4.201, 10.441, 5.876], [-4.202, 14.615, 5.932], [-2.044, 14.707, 7.322], [-6.244, 10.484, 7.392], [2.029, 6.191, 7.421], [-2.026, 2.006, 7.376], [-2.076, 6.229, 7.426], [-2.163, 10.475, 7.368], [-2.037, 12.634, 8.779], [-2.295, 8.352, 8.854], [-6.386, 8.424, 8.863], [1.964, 8.276, 8.894], [-1.872, 4.088, 8.901], [-6.115, 12.488, 8.98], [0.076, 11.909, 9.995], [-0.178, 8.861, 10.169], [-4.008, 13.38, 10.339], [-4.287, 16.244, 10.354], [-4.378, 8.414, 10.442], [0.198, 3.823, 10.491], [-0.382, 1.578, 12.057], [-5.815, 7.018, 12.258], [-2.911, 12.003, 12.276], [-3.334, 4.141, 12.409], [-4.656, 10.692, 12.515], [0.925, 5.291, 12.528], [-0.899, 10.494, 12.543], [-1.576, 7.999, 12.566], [1.305, 2.883, 13.49], [-4.078, 8.358, 13.512], [-1.481, 5.581, 13.511], [-7.734, 8.032, 13.729], [-2.169, 2.348, 13.889], [-1.086, 13.509, 13.905], [-3.738, 13.88, 14.644], [2.025, 8.211, 14.65], [-3.606, 11.212, 14.907], [1.848, 5.622, 14.954], [-0.833, 8.394, 15.036], [-0.627, 11.056, 15.101], [-6.032, 9.33, 15.304], [-3.349, 6.498, 15.366], [-0.522, 3.759, 15.386], [-6.074, 11.656, 16.213], [-3.279, 8.894, 16.26], [-0.563, 6.08, 16.279], [-0.137, 1.392, 16.584], [-4.467, 15.445, 16.562], [-5.789, 6.997, 16.615], [1.215, 9.832, 16.62], [-1.722, 12.7, 16.652], [-2.964, 4.184, 16.678], [-4.267, 13.014, 17.708], [1.337, 7.413, 17.709], [-1.415, 10.232, 17.749], [0.391, 4.252, 18.083], [-2.416, 7.063, 18.108], [-5.176, 9.832, 18.069], [0.587, 1.793, 19.142], [-2.184, 4.606, 19.202], [-4.987, 7.38, 19.169], [-3.71, 15.826, 19.206], [1.86, 10.276, 19.222], [-0.9, 13.061, 19.242], [2.244, 5.612, 19.53], [-0.53, 8.401, 19.552], [-3.312, 11.19, 19.541], [-3.343, 13.501, 20.495], [2.173, 7.936, 20.48], [-0.574, 10.732, 20.511], [-5.787, 11.612, 20.776], [-0.217, 6.062, 20.809], [-2.993, 8.855, 20.84], [-5.893, 8.942, 20.896], [-0.341, 3.384, 20.846], [-3.105, 6.195, 20.916], [-5.67, 6.488, 22.027], [-0.136, 0.927, 21.94], [-2.911, 3.747, 21.993], [3.12, 6.096, 22.263], [0.305, 8.923, 22.322], [-2.391, 11.702, 22.34]]}, "structure_relaxed_in_r2scan": {"lattice_angstrom": [[4.174, 8.349, 0.0], [-8.349, 8.349, 0.0], [-1.799, 3.994, 40.009]], "species": ["Ge", "Ge", "Hf", "Ge", "Hf", "Hf", "Ge", "Ge", "Ge", "Ge", "Ge", "Ge", "Ge", "Hf", "Ge", "Hf", "Hf", "Ge", "Hf", "Hf", "Hf", "Hf", "Hf", "Hf", "Hf", "P", "P", "Hf", "P", "P", "P", "P", "In", "In", "In", "In", "In", "In", "P", "P", "P", "P", "P", "P", "In", "In", "In", "In", "In", "In", "P", "P", "P", "P", "P", "P", "In", "In", "In", "In", "In", "In", "P", "P", "P", "P", "P", "P", "In", "In", "In", "In", "In", "In", "P", "P", "P", "P", "P", "P", "In", "In", "In", "In", "In", "In", "P", "P", "P", "P", "P", "P", "In", "In", "In", "In", "In", "In", "P", "P", "P", "P", "P", "P", "In", "In", "In", "In", "In", "In", "P", "P", "P", "P", "P", "P", "In", "In", "In", "In", "In", "In", "P", "P", "P", "P", "P", "P", "Hf", "P", "Hf", "Hf", "Hf", "Hf", "Hf", "Hf", "Ge", "Ge", "Hf", "Hf", "Hf", "Ge", "Ge", "Ge", "Ge", "Ge", "Ge", "Ge", "Hf", "Ge", "Hf", "Ge", "Ge", "Hf", "Hf", "Hf", "Hf", "Hf", "Hf", "Hf", "Ge", "Ge", "Ge", "Hf", "Hf", "Hf", "Ge", "Ge", "Ge", "Ge", "Ge", "Ge", "Hf", "Hf", "Hf", "Ge", "Ge", "Ge", "Hf", "Hf", "Hf", "Hf", "Hf", "Hf"], "cartesian_positions_angstrom": [[-3.158, 7.962, -16.702], [-5.997, 10.805, -16.664], [-6.074, 8.149, -16.631], [-0.426, 5.271, -16.589], [-3.267, 5.325, -16.548], [-0.539, 2.622, -16.51], [-4.281, 14.624, -16.212], [-1.544, 11.822, -16.234], [1.251, 9.066, -16.113], [-5.756, 5.802, -15.311], [-0.089, 0.247, -15.233], [1.157, 11.352, -15.089], [-4.141, 9.573, -15.089], [-4.061, 12.246, -15.06], [1.428, 4.07, -14.905], [1.658, 6.698, -14.911], [-1.327, 9.493, -14.924], [-1.157, 6.864, -14.728], [-3.839, 7.084, -13.958], [-6.621, 9.98, -13.837], [-1.202, 4.415, -13.731], [-0.853, 12.323, -13.339], [2.411, 9.541, -13.344], [-3.291, 15.104, -13.34], [-3.669, 10.172, -12.559], [-3.433, 12.674, -12.563], [2.496, 7.08, -12.483], [-6.055, 12.768, -12.344], [-1.027, 9.922, -12.406], [-5.488, 8.191, -12.339], [-3.136, 5.315, -12.195], [0.092, 2.776, -12.135], [2.021, 10.38, -10.521], [-2.432, 14.779, -10.426], [-5.628, 10.336, -10.321], [-1.641, 6.163, -10.245], [1.208, 6.522, -10.235], [-2.438, 10.376, -9.971], [2.159, 4.275, -9.13], [-1.992, 12.651, -8.916], [-2.047, 4.036, -8.878], [2.017, 8.429, -8.786], [-6.303, 8.404, -8.784], [-2.098, 8.217, -8.717], [-0.051, 0.021, -7.345], [0.09, 4.1, -7.493], [-0.011, 8.352, -7.259], [0.063, 12.54, -7.395], [-4.219, 8.327, -7.305], [-4.15, 12.606, -7.486], [0.01, 2.106, -5.895], [0.015, 6.182, -5.918], [-0.011, 10.474, -5.875], [-4.175, 6.238, -5.872], [-4.18, 10.502, -5.943], [-4.177, 14.615, -5.907], [-6.262, 6.262, -4.428], [-6.262, 10.436, -4.428], [2.087, 6.262, -4.428], [-2.087, 2.087, -4.428], [-2.087, 6.262, -4.428], [-2.087, 10.436, -4.428], [-6.262, 8.349, -2.952], [2.087, 4.174, -2.952], [2.087, 8.349, -2.952], [-2.087, 4.174, -2.952], [-2.087, 8.349, -2.952], [-2.087, 12.524, -2.952], [0.0, 12.524, -1.476], [-4.174, 8.349, -1.476], [-4.174, 12.524, -1.476], [0.0, 0.0, -1.476], [0.0, 4.174, -1.476], [0.0, 8.349, -1.476], [-4.174, 6.262, 0.0], [-4.174, 10.436, 0.0], [-4.174, 14.611, 0.0], [0.0, 2.087, 0.0], [0.0, 6.262, 0.0], [0.0, 10.436, 0.0], [-2.087, 2.087, 1.476], [-2.087, 6.262, 1.476], [-2.087, 10.436, 1.476], [-2.087, 14.611, 1.476], [-6.262, 10.436, 1.476], [2.087, 6.262, 1.476], [-2.087, 4.174, 2.952], [-2.087, 8.349, 2.952], [-2.087, 12.524, 2.952], [-6.262, 8.349, 2.952], [2.087, 4.174, 2.952], [2.087, 8.349, 2.952], [0.0, 0.0, 4.428], [0.0, 4.174, 4.428], [0.0, 8.349, 4.428], [-4.174, 4.174, 4.428], [-4.174, 8.349, 4.428], [-4.174, 12.524, 4.428], [0.033, 2.082, 5.888], [-0.006, 6.252, 5.907], [0.004, 10.437, 5.942], [-4.131, 6.26, 5.894], [-4.208, 10.44, 5.867], [-4.202, 14.617, 5.932], [-2.045, 14.704, 7.334], [-6.244, 10.473, 7.396], [2.03, 6.205, 7.436], [-2.02, 2.008, 7.379], [-2.066, 6.22, 7.419], [-2.163, 10.464, 7.356], [-2.048, 12.61, 8.774], [-2.285, 8.341, 8.826], [-6.359, 8.421, 8.876], [1.975, 8.294, 8.911], [-1.861, 4.086, 8.898], [-6.123, 12.484, 8.97], [0.083, 11.953, 10.005], [-0.187, 8.877, 10.145], [-4.026, 13.372, 10.314], [-4.255, 16.235, 10.376], [-4.339, 8.467, 10.458], [0.192, 3.81, 10.51], [-0.4, 1.56, 12.073], [-5.873, 7.015, 12.218], [-2.964, 12.015, 12.275], [-3.348, 4.174, 12.403], [-4.684, 10.684, 12.534], [0.94, 5.313, 12.516], [-0.935, 10.513, 12.512], [-1.539, 7.992, 12.543], [1.287, 2.9, 13.478], [-4.102, 8.353, 13.48], [-1.475, 5.571, 13.524], [-7.75, 8.049, 13.791], [-2.243, 2.345, 13.881], [-1.115, 13.53, 13.895], [-3.739, 13.905, 14.704], [1.989, 8.215, 14.68], [-3.626, 11.248, 14.902], [1.838, 5.615, 14.968], [-0.851, 8.417, 15.022], [-0.668, 11.075, 15.081], [-6.016, 9.34, 15.308], [-3.335, 6.495, 15.348], [-0.534, 3.737, 15.371], [-6.098, 11.647, 16.249], [-3.312, 8.884, 16.253], [-0.574, 6.072, 16.268], [-0.139, 1.37, 16.579], [-4.448, 15.434, 16.618], [-5.767, 6.981, 16.604], [1.199, 9.845, 16.632], [-1.726, 12.696, 16.657], [-2.962, 4.175, 16.67], [-4.265, 12.998, 17.713], [1.345, 7.415, 17.69], [-1.41, 10.222, 17.718], [0.392, 4.237, 18.096], [-2.405, 7.046, 18.123], [-5.178, 9.813, 18.096], [0.592, 1.783, 19.144], [-2.174, 4.591, 19.207], [-4.98, 7.361, 19.177], [-3.691, 15.833, 19.229], [1.885, 10.276, 19.23], [-0.892, 13.054, 19.258], [2.249, 5.609, 19.531], [-0.505, 8.399, 19.545], [-3.289, 11.174, 19.534], [-3.35, 13.492, 20.494], [2.19, 7.931, 20.484], [-0.547, 10.721, 20.519], [-5.772, 11.603, 20.764], [-0.216, 6.053, 20.802], [-2.968, 8.839, 20.829], [-5.866, 8.951, 20.899], [-0.322, 3.39, 20.861], [-3.092, 6.188, 20.927], [-5.664, 6.494, 21.988], [-0.104, 0.931, 21.921], [-2.888, 3.746, 22.006], [3.142, 6.102, 22.274], [0.35, 8.914, 22.335], [-2.375, 11.688, 22.313]]}}], "notes_on_the_results": {"notes": ["in cells 1, 2, 3 and 4 the two interfaces together are rich in the semiconductor's anions, as the search could choose among a face's endings and add atoms; a real contact with fewer to draw on could have another barrier", "at electron barriers under 0.09 eV the Fermi level is inside r²SCAN's own conduction band, whose electrons may hold the barrier up", "the search could add or remove atoms at the chemical potentials given, as if from a reservoir, and the interface energy includes what that gained; had the two crystals been their only source, with pure elements left over, the same cells would give 1.03 J/m², or less if those elements reacted in turn"]}, "run_times": ["structure search with the learned potential PET-MAD, 4 runs (128 to 184 atoms): 419 to 899 s each on 16 vCPUs (AMD EPYC, Intel Xeon).", "r²SCAN relaxation in our DFT code, 4 runs (128 to 184 atoms): 194 to 360 s each on 16 vCPUs (AMD EPYC, Intel Xeon).", "r²SCAN single point in our DFT code (160 atoms): 897 s on 60 vCPUs (AMD EPYC).", "r²SCAN single point in our DFT code, 2 runs (176 to 184 atoms): 152 to 289 s each on 60 vCPUs (AMD EPYC, Intel Xeon).", "r²SCAN single point in our DFT code (128 atoms): 227 s on 16 vCPUs (AMD EPYC)."]}